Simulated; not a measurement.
{"formula": "Nb3TeBr3Cl4", "space_group": "P3m1", "property": "spin–orbit splittings at the band edges", "method": {"name": "r²SCAN with spin–orbit coupling", "program": "dft", "known_error": "In our tests on 11 semiconductors with no atom heavier than tellurium, r²SCAN's split-off energies were typically 5% under the measured ones (in Carrier and Wei, arXiv:cond-mat/0403409), while its gaps are usually too narrow, and its spin splittings have had only one test against measurement (Sakano et al., arXiv:1205.3005)."}, "notes": ["The bands, and so the gap, were made self-consistent with spin–orbit coupling, with no atom moved."], "caution": "The crystal's structure or ground state is in some doubt; see the notes after the results.", "values": {"r²SCAN_gap_without_the_coupling_eV": 0.93, "r²SCAN_gap_with_the_coupling_eV": 0.93, "valence_top_at": "M", "conduction_bottom_at": "M", "valence_spin_splitting_meV": 0, "valence_spin_splitting_coefficient_α_eV_Å": "under 0.05", "conduction_spin_splitting_meV": 0, "conduction_spin_splitting_coefficient_α_eV_Å": "under 0.05"}, "structure": {"cell": {"a": 7.05, "c": 6.592}, "sites": [["Nb", "3d", 0.1373, 0.8627, 0], ["Te", "1a", 0, 0, 0.3191], ["Br", "3d", 0.5017, 0.4983, 0.2179], ["Cl", "1b", "1/3", "2/3", 0.8009], ["Cl", "3d", 0.8345, 0.1655, 0.7648]], "relaxed_in": "r²SCAN+rVV10", "starting_structure": "a calculated one, made by putting other elements into a structure from the Materials Project or the Crystallography Open Database and relaxing it with the learned potential PET-OMat"}, "ground_state": {"method": "r²SCAN+rVV10", "program": "dft", "energy_above_hull_meV_per_atom": 15, "magnetic_order": "none"}, "notes_on_the_results": {"notes": ["Without the coupling, neither edge is a threefold level that lies clear of the other bands, so no split-off energy is given.", "Spins at the valence edge: the band's two branches lie within 1 meV of each other. Near M they have no splitting that is linear in k, or one with a coefficient under 0.05 eV Å. The fit gives about 0.044, which is too small to be resolved here.", "Spins at the conduction edge: the band's two branches lie within 1 meV of each other. Near M they have no splitting that is linear in k, or one with a coefficient under 0.05 eV Å. The fit gives about 0.038, which is too small to be resolved here.", "The remaining notes are on the crystal's structure and ground state.", "At its size, the gap in r²SCAN+rVV10 is typically 20 to 40% too narrow, by our tests, and can be under half the real one."]}, "run_times": {"this_property": ["r²SCAN single point, 2 runs (11 atoms): 11 s (48 k-points) and 15 s (162 k-points) on 4 vCPUs.", "r²SCAN single point with band energies (11 atoms, 5×5×5 k-mesh, bands at 75 k-points): 16 s on 16 vCPUs (Intel Xeon).", "r²SCAN single point with band energies (11 atoms, 5×5×5 k-mesh, bands at 18 k-points): 16 s on 4 vCPUs (AMD EPYC).", "r²SCAN+SOC single point with band energies (11 atoms, 4×4×4 k-mesh, with a search for the band edges over many further k-points): 15 s on 16 vCPUs (AMD EPYC).", "Together these used 11 vCPU-minutes."]}}